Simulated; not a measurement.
{"formula": "SrO", "space_group": "Fm-3m", "property": "relaxed structure and ground state", "method": {"name": "RPBE", "program": "dft", "in_general": "The crystal is relaxed with density functional theory in a plane-wave PAW code, using RPBE, a GGA functional, with spin. DFT starts from a learned potential's guess (PET-MAD or PET-OMat) where that lies near the starting structure, and from the starting structure too where the guess goes far. A few collinear magnetic orders are tried wherever a moment survives, and the relaxation keeps the starting symmetry unless such an order lowers it. All this is at 0 K, for perfectly ordered crystals, without zero-point energy, spin–orbit coupling, a Hubbard U or long-range dispersion forces."}, "structure": {"cell": {"a": 5.257}, "sites": [["Sr", "4a", 0, 0, 0], ["O", "4b", 0.5, 0.5, 0.5]], "relaxed_in": "RPBE", "starting_structure": "a measured one from the Crystallography Open Database", "before_relaxation": {"space_group": "Fm-3m", "cell": {"a": 5.143}, "sites": [["Sr", "4a", 0, 0, 0], ["O", "4b", 0.5, 0.5, 0.5]]}}, "values": {"volume_Å3_per_atom": 18.16, "density_g_per_cm3": 4.74, "formation_energy_eV_per_atom": -2.544, "band_gap_eV": 3.45, "least_direct_gap_eV": 3.57, "magnetic_order": "none"}, "measured": ["Measured at 298 K: a = 5.161 Å (Verbraeken et al., Journal of Materials Chemistry, 2009; COD 7200689). The relaxed volume is 5.7% larger.", "The calculation began from the structure of COD 7102430 (Hayward, Chemical Communications, 2004, doi:10.1039/b312792c)."], "notes_on_the_results": {"notes": ["Relaxed SrO: space group Fm-3m, 2 atoms in the primitive cell, 18.16 Å³ per atom, 4.74 g/cm³", "Neighbours: Sr has 6 O at 2.63 Å [SrO₆ octahedron]. O has 6 Sr at 2.63 Å. The shortest Sr–Sr distance is 3.72 Å.", "Formation energy: −2.544 eV per atom, from fcc Sr (space group Fm-3m, ferromagnetic in RPBE, unlike the real metal) and O₂ molecules.", "Magnetism: no moments survive from a start with parallel spins.", "Band gap (RPBE): 3.45 eV, indirect, from Γ to X. The least direct gap is 3.57 eV, at X."]}, "run_times": {"this_calculation": ["RPBE single point, 2 runs (2 atoms): 1 s (7×7×7 k-mesh, spin-polarised) and 1 s (1,024 k-points) on 4 vCPUs (Intel Xeon).", "RPBE relaxation (2 atoms, 7×7×7 k-mesh, 5 steps): 2 s on 4 vCPUs (Intel Xeon).", "RPBE single point with band energies, 3 runs (2 atoms, 6×6×6 k-mesh): from 1 s (bands at 68 k-points) to 1 s (bands at 11 k-points) on 4 vCPUs (Intel Xeon), summing to 3 s.", "Together these used 28 vCPU-seconds."]}}